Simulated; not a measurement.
{"formula": "Gd2ICl5", "space_group": "Pm", "property": "relaxed structure and formation energy", "method": {"name": "r²SCAN+rVV10", "program": "dft"}, "notes": ["A learned potential took the relaxation's first steps, and DFT finished it. No distortion of lower symmetry was looked for, except any that an order of spins or orbitals brings, so the crystal may be unstable against one.", "The values with spin–orbit coupling rest on a further run, with no atom moved and the spins started along c. All the others leave it out.", "The hull is built from a list of measured and predicted phases of these elements, in the same method. Most of those were relaxed by a learned potential and then loosely by DFT, which in a few left the potential's cell as it was.", "A label such as Gd1 counts that element's sites, in the structure's order.", "Our list of phases has no other structure of this formula, so none was compared.", "The gap of a halide in r²SCAN+rVV10 is typically 25 to 35% too narrow, by our tests.", "With spin–orbit coupling a gap in r²SCAN+rVV10 is usually too narrow, so it needn't be nearer the real one than the gap without.", "r²SCAN+rVV10 can choose the wrong magnetic order, or give one to a crystal that really has none."], "caution": "Some of these results are doubtful; see the notes after them.", "structure": {"cell": {"a": 7.42, "b": 4.001, "c": 7.808, "beta": 112.18}, "sites": [["Gd", "1a", 0, 0, 0], ["Gd", "1b", 0.389, 0.5, 0.7042], ["I", "1a", 0.4316, 0, 0.4142], ["Cl", "1a", 0.1116, 0, 0.652], ["Cl", "1a", 0.5914, 0, 0.949], ["Cl", "1b", 0.2686, 0.5, 0.0112], ["Cl", "1b", 0.7978, 0.5, 0.7491], ["Cl", "1b", 0.9589, 0.5, 0.2231]], "relaxed_in": "r²SCAN+rVV10", "before_relaxation": {"source": "a calculated one, made by putting other elements into a structure from the Materials Project or the Crystallography Open Database and relaxing it with the learned potential PET-OMat", "space_group": "Pm", "cell": {"a": 7.716, "b": 3.95, "c": 8.814, "beta": 106.08}, "sites": [["Gd", "1a", 0, 0, 0], ["Gd", "1b", 0.4295, 0.5, 0.7685], ["I", "1a", 0.4683, 0, 0.5081], ["Cl", "1a", 0.1595, 0, 0.7285], ["Cl", "1a", 0.6049, 0, 0.9746], ["Cl", "1b", 0.2741, 0.5, 0.042], ["Cl", "1b", 0.8268, 0.5, 0.7885], ["Cl", "1b", 0.9504, 0.5, 0.1992]]}}, "values": {"formation_energy_eV_per_atom": -2.485, "energy_above_hull_meV_per_atom": 23, "cohesive_energy_eV_per_atom": 4.56, "band_gap_eV": 2.52, "gap_is_direct": false, "least_direct_gap_eV": 2.57, "density_g_per_cm3": 4.79, "volume_Å3_per_atom": 26.83, "magnetic_order": "ferromagnetic", "kind_of_order_is_decided_in_this_method": false, "net_moment_μB_per_formula_unit": 14.0, "formation_energy_with_spin_orbit_eV_per_atom": -2.481, "band_gap_with_spin_orbit_eV": 2.18, "dimensions_of_bonding": 3, "is_polar": true, "nearest_neighbours_Å": {"Gd–Cl": 2.74, "Gd–I": 3.13}, "neighbours": {"Gd1": "8 Cl at 2.74 to 3.13 Å and 1 I at 3.59 Å", "Gd2": "6 Cl at 2.78 to 2.92 Å and 2 I at 3.13 Å", "I": "3 Gd (2 at 3.13 and 1 at 3.59 Å, the nearest two 80° apart)", "Cl1": "3 Gd (2 at 2.79 and 1 at 3.13 Å, the nearest two 92° apart)", "Cl2, Cl3 and Cl4": "3 Gd at 2.78 to 2.92 Å", "Cl5": "2 Gd at 2.74 Å (94° apart)"}, "lowest_mixture_of_other_formulas": [{"formula": "GdCl3", "space_group": "P6_3/m", "share_of_atoms": 0.833, "formation_energy_eV_per_atom": -2.69, "structure_is_from": "the Materials Project"}, {"formula": "GdI3", "space_group": "R-3", "share_of_atoms": 0.167, "formation_energy_eV_per_atom": -1.594, "structure_is_by_analogy": true}], "energy_above_that_mixture_meV_per_atom": 23}, "notes_on_the_results": {"notes": ["The lowest orders that were compared lie within 1 meV per magnetic atom of each other, so in this method the crystal would order only below about 10 K, if at all, unless other pairs of spins couple more strongly.", "The crystal's relaxation moved far from the starting structure.", "Through its 1 I and 8 Cl, Gd1 shares faces with 2 Gd, edges with 4 Gd, and corners with 2 Gd. Through its 2 I and 6 Cl, Gd2 shares faces with 2 Gd, edges with 4 Gd, and corners with 2 Gd.", "The crystal's strongest bonds, judged by their lengths, formed layers before its relaxation, and now form a three-dimensional network. A bond that joins them, Gd–I, has shortened from 4.91 to 3.59 Å.", "The formation energy is relative to ferromagnetic hcp Gd, solid I₂ and Cl₂ molecules.", "The magnetic order is undecided, since the lowest states are too close to rank with confidence.", "The band gap runs from the top of the valence bands at the zone-boundary point k = (0.5, 0, −0.5) in the majority spin to the bottom of the conduction bands at the zone-boundary point k = (0, 0.5, 0) in the other. The least direct gap within one spin lies at the zone-boundary point k = (0.5, 0, −0.5). Here k is in the reciprocal axes of the conventional cell."], "on_the_method": {"known_error": "On compounds with a large volume per atom in our tests, it missed measured formation enthalpies by 0.06 eV per atom and volumes by 1.7% on average. Its competing phases and elements may have used any of our builds. Put on one zero, their energies agreed within 0.13 meV per atom in nine of ten, but about one magnetic run in fifty ended in another state."}}, "run_times": {"relaxation_and_ground_state": ["The learned potential PET-OMat, first guess at the structure, which DFT may not use (8 atoms): 9 s on 4 vCPUs (AMD EPYC).", "r²SCAN+rVV10 single point, 16 runs (spin-polarised): from 12 s (8 atoms, 32 k-points, light settings) to 58 s (16 atoms, 16 k-points, light settings) on 4 vCPUs (Intel Xeon), summing to 7.5 min.", "r²SCAN+rVV10 single point, 10 runs (spin-polarised): from 10 s (16 atoms, 24 k-points, light settings) to 3.1 min (32 atoms, 72 k-points) on 16 vCPUs (Intel Xeon), summing to 6.2 min.", "r²SCAN+rVV10 relaxation, 2 runs (8 atoms, spin-polarised): 10 s (48 k-points, 2 steps) and 18 s (36 k-points, 9 steps) on 16 vCPUs (Intel Xeon).", "r²SCAN+rVV10 single point with band energies, 2 runs (8 atoms, 288 k-points, spin-polarised): 16 s (bands at 34 k-points) and 38 s (bands at 114 k-points) on 16 vCPUs.", "r²SCAN+rVV10 single point with band energies (8 atoms, 32 k-points, bands at 16 k-points, spin-polarised): 15 s on 4 vCPUs (Intel Xeon).", "r²SCAN+rVV10+SOC single point with band energies, 2 runs (8 atoms, 32 k-points): 17 s (with a search for the band edges over many further k-points) and 22 s (bands at 16 k-points) on 16 vCPUs (Intel Xeon).", "Together these used 2.7 vCPU-hours."]}}